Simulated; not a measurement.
{"formula": "SrCaPdZn", "space_group": "R3m", "property": "orbital make-up of the electronic states", "method": {"name": "r²SCAN+rVV10, with Löwdin's projections of the states", "program": "our DFT code", "known_error": "In our tests on 61 crystals, our DFT code and VASP agreed within 0.05 eV on a centre and 1 point on a share nine times in ten, but another choice of orbitals often changes a share by 10 to 60% of itself, and typically moves a centre by 0.1 eV, or by 0.3 for an early metal's d and 0.7 for a metal's p."}, "notes": ["Our DFT code projects the states on free atoms' orbitals, made orthogonal by Löwdin's method, and our own script averages over energy, so counts and shares are approximate.", "A shell's centre is the mean energy of the middle 80% of its filled states, over all its element's atoms, and its marks are the means around their 10% and 90% points. Its count includes its share of the bonds, so a formally empty shell has one too.", "In our tests against measurement (in arXiv:1505.05245 and arXiv:2007.11150), r²SCAN put the d states of Zn and Cd 1.6 to 3.2 eV too high.", "Energies are from the Fermi level, and states are counted down to −12 eV, or −17 for Zn 3d. A shell may have gaps between its marks, so its centre is a mean and needn't be a level. Weight in a distant band can pull a mark far out, and the centre too.", "Densities of states are of both spins, and are converged to about 5%, except beside narrow peaks and in dips. Those at the Fermi level are averaged over about 0.1 eV, so beside a steep edge they take in its tail.", "The empty d shells of Sr and Ca are projected on for the shares, and not for the counts.", "The d shells of Sr and Ca are wide enough to take in part of the neighbours' states, so their weight at the Fermi level can be too high."], "caution": "Some of these results are doubtful; see the notes after them.", "structure": {"cell": {"a": 4.348, "c": 22.317}, "sites": [["Sr", "3a", 0, 0, 0], ["Ca", "3a", 0, 0, 0.1748], ["Pd", "3a", 0, 0, 0.4265], ["Zn", "3a", 0, 0, 0.7606]], "relaxed_in": "r²SCAN+rVV10", "starting_structure": "a calculated one from the Alexandria database"}, "values": {"filled_shells": {"Pd 4d": {"electrons_per_atom": 9.7, "centre_eV": -3.18, "lower_mark_eV": -4.1, "upper_mark_eV": -2.6}, "Zn 3d": {"electrons_per_atom": 10.0, "centre_eV": -7.49, "lower_mark_eV": -7.6, "upper_mark_eV": -7.4}}, "states_at_the_fermi_level_per_eV_per_atom": 0.53, "mean_states_per_eV_per_atom_in_ranges_from_the_fermi_level": {"−1.5 to 0 eV": 0.43, "−0.3 to 0 eV": 0.47, "0 to 0.3 eV": 0.69, "0 to 1.5 eV": 0.79}, "shares_at_the_fermi_level_percent": {"Sr 4d": 28, "Ca 3d": 20, "Pd 4d": 5, "the rest": 46}, "states_at_the_fermi_level_per_eV_per_atom_of_its_element": {"Sr 4d": 0.6, "Ca 3d": 0.42, "Pd 4d": 0.11, "Zn 3d": 0.006}}, "ground_state": {"method": "r²SCAN+rVV10", "program": "our DFT code", "energy_above_hull_meV_per_atom": 32, "magnetic_order": "none"}, "notes_on_the_results": {"notes": ["Within 1.5 eV of the Fermi level the density of states, per eV and atom and averaged over about 0.1 eV, is highest (1.19) at +0.80 eV. Within 1.5 eV of the Fermi level it is lowest (0.24) at −1.15 eV.", "The rest of the states lies in shells that aren't named, such as most elements' outer s, or in no orbital, as between the atoms. At the Fermi level it is so large that the named shells are a poor description. Most metals' empty p shells aren't projected on, so their neighbours' counts and shares take in part of that weight."]}, "run_times": {"this_property": ["Our DFT code, r²SCAN+rVV10 single point with density of states, 2 runs (4 atoms, 10×10×10 k-mesh, 18×18×18 k-mesh for the density of states): 25 to 30 s each on 16 vCPUs (AMD EPYC).", "Of these, the runs added for the analysis of the shells (methods run: r²SCAN+rVV10) used 8.0 vCPU-minutes.", "Of these, the runs added for the analysis of the Fermi level (methods run: r²SCAN+rVV10) used 6.7 vCPU-minutes.", "A calculation may also rest on runs that weren't added for it."]}}